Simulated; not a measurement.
{"formula": "Sc5ZrIn2", "space_group": "Pbam", "property": "magnetic ordering temperature, exchange couplings and magnons", "method": {"name": "r²SCAN linear response, with a classical Monte Carlo", "program": "The DFT code and UppASD 6.0.2"}, "notes": ["The spins are turned slightly, with all the electrons free to relax, and the energy is mapped on E = −Σ J e·e over pairs of unit vectors, so a positive J favours parallel spins.", "The Curie–Weiss temperature is much rougher than an ordering temperature, and can have the wrong sign where couplings compete.", "A coupling's neighbours are the number of such pairs that an atom of its first site has, on average.", "An element's sites are numbered as they come in the structure.", "The remaining notes are on the crystal's structure and ground state.", "r²SCAN can give a metal moments that are too large, or that the real one lacks, and can choose the wrong order."], "caution": "Some of these results are doubtful; see the notes after them.", "structure": {"cell": {"a": 6.399, "b": 12.804, "c": 4.504}, "sites": [["Sc", "2a", 0, 0, 0], ["Sc", "4g", -0.0011, 0.2494, 0], ["Sc", "4h", 0.2475, 0.624, 0.5], ["Zr", "2c", 0, 0.5, 0], ["In", "4h", 0.2484, 0.8744, 0.5]], "relaxed_in": "r²SCAN", "starting_structure": "a calculated one from the Alexandria database"}, "values": {"curie_temperature_K": 278, "mean_field_temperature_K": 429, "curie_weiss_temperature_K": 405, "model_keeps_the_order": true, "magnon_bandwidth_meV": 640, "spin_wave_stiffness_meV_Å2": 368, "exchange_stiffness_pJ_per_m": 3.5, "mean_spins_with_what_they_induce_μB": {"Sc1": 0.64, "Sc2": 0.66, "Sc3": 0.64, "Zr": 1.09}, "chief_couplings": [{"pair": "Sc3–Zr", "distance_Å": 3.18, "neighbours": 2, "J_meV": 15.2}, {"pair": "Sc2–Sc3", "distance_Å": 3.19, "neighbours": 2, "J_meV": 11.7}, {"pair": "Sc2–Sc3", "distance_Å": 3.21, "neighbours": 2, "J_meV": 16.8}, {"pair": "Sc1–Sc2", "distance_Å": 3.19, "neighbours": 2, "J_meV": 17.9}, {"pair": "Sc1–Sc3", "distance_Å": 3.19, "neighbours": 4, "J_meV": 11.4}, {"pair": "Sc1–Zr", "distance_Å": 3.2, "neighbours": 2, "J_meV": 18.0}, {"pair": "Sc2–Sc2", "distance_Å": 3.2, "neighbours": 2, "J_meV": 19.2}, {"pair": "Sc2–Zr", "distance_Å": 3.21, "neighbours": 1, "J_meV": 17.6}]}, "ground_state": {"method": "r²SCAN", "program": "dft", "energy_above_hull_meV_per_atom": 32, "magnetic_order": "ferromagnetic"}, "notes_on_the_results": {"notes": ["In this calculation it is a metal.", "All of one atom's couplings add up to: Sc1 +110, Sc2 +113, Sc3 +105, Zr +119 meV. The model fades them out between 12 and 24 Å, and each sum is of the faded ones, though the chief couplings are given whole.", "In the model this order is stable against every small turn, so no spiral, canting or other order lies lower.", "Moments this small change their size as they turn, which the model leaves out, so the temperatures may be wrong by a factor of two or more. Couplings that oppose this order cancel 47% of those that favour it. The Monte Carlo's figure is sensitive to errors in that share.", "The magnons are from linear spin-wave theory without anisotropy. Their stiffness is the geometric mean of three principal values that run from 300 to 440 meV Å². The higher magnons would be broadened by the electrons' spin flips. The model holds these small moments at a fixed size, so its magnons may be far off.", "The response is on a k-mesh of 256 points, with a smearing of 0.1 eV.", "A metal's distant couplings converge slowly. In our test on 142 metals of up to 16 atoms, by the force theorem, a k-mesh 1.5 times as fine, with the couplings faded out by 36 Å, changed the mean-field temperature by a median 1%. It changed those stiffnesses and magnon speeds that we would give as values by a median 3%, and one in ten by over 14%, and it reversed the order's stability against small turns in 9 of the metals."]}, "run_times": {"this_property": ["r²SCAN single point (16 atoms, 48 k-points, spin-polarised, light settings): 30 s on 4 vCPUs (AMD EPYC).", "r²SCAN single point with exchange couplings (16 atoms, 256 k-points, spin-polarised): 85 min on 16 vCPUs (Intel Xeon).", "UppASD, classical Heisenberg Monte Carlo temperature scan with the model's ground state and spin waves (12 spins and 11,196 couplings per cell, supercells of some thousands of spins): 6.9 min on 4 vCPUs (AMD EPYC).", "Together these used 23 vCPU-hours."]}}